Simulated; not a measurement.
{"formula": "Ir2CrGa", "space_group": "I4/mmm", "property": "plasma frequency and Fermi velocity", "method": {"name": "r²SCAN", "program": "The DFT code and BoltzTraP2 26.3.1", "known_error": "In our tests on 28 metals, its plasma frequencies missed the measured ones by 13% in the median and were mostly too high, most of all in the magnets Fe and FeSn, at 1.7 and 2.6 times the measured."}, "notes": ["BoltzTraP2 interpolated the bands from 264 irreducible k-points. The sums over the Fermi surface are at 300 K, without spin–orbit coupling. The plasma frequency is Drude's, unscreened. All electrons are taken to have one mean free path λ, which isn't calculated. Correlations that make electrons heavier are left out.", "These are the figures of the magnetic order that is given, and can change much with that order.", "The remaining notes are on the crystal's structure and ground state.", "r²SCAN can give a metal moments that are too large, or that the real one lacks, and can choose the wrong order."], "structure": {"cell": {"a": 4.017, "c": 6.809}, "sites": [["Ir", "4d", 0, 0.5, 0.25], ["Cr", "2a", 0, 0, 0], ["Ga", "2b", 0, 0, 0.5]], "relaxed_in": "r²SCAN", "starting_structure": "a calculated one from the Alexandria database"}, "values": {"plasma_frequency_eV": 2.55, "rms_fermi_velocity_1e5_m_per_s": 3.45, "resistivity_times_mean_free_path_1e-16_ohm_m2": 29.8, "lowest_plasma_frequency_eV": 1.64, "highest_plasma_frequency_eV": 3.77, "resistivity_times_mean_free_path_along_best_axis_1e-16_ohm_m2": 14.6, "resistivity_times_mean_free_path_along_worst_axis_1e-16_ohm_m2": 62.3}, "ground_state": {"method": "r²SCAN", "program": "dft", "energy_above_hull_meV_per_atom": 0, "magnetic_order": "antiferromagnetic"}, "notes_on_the_results": {"notes": ["The plasma frequency is 1.64 eV in the ab plane and 3.77 along c, with a root mean square of 2.55. On their own k-mesh, these sums have 0.29 states per eV and atom at the Fermi level.", "The resistivity times λ is 62.3 × 10⁻¹⁶ Ω m² in the ab plane and 14.6 along c, with a harmonic mean of 29.8."]}, "run_times": {"this_property": ["r²SCAN single point with band energies, 5 runs (16 atoms, 1,152 k-points, spin-polarised): from 38 s (bands at 46 k-points) to 93 s (bands at 320 k-points) on 16 vCPUs (AMD EPYC), summing to 5.6 min.", "BoltzTraP2, band interpolation and Boltzmann transport, 3 runs (16 atoms): from 5 s (18 bands, 46 irreducible k-points) to 10 s (20 bands, 100 irreducible k-points) on 4 vCPUs (Intel Xeon), summing to 23 s.", "Together these used 91 vCPU-minutes."]}}